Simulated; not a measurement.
{"material": "amorphous Hf₅₂Ta₃₈Sr₁₀ oxide", "family": "amorphous high-κ oxides", "design": {"base": "Hf", "second": "Sr", "second_percent": 10, "third": "Ta", "third_percent": 38, "fourth": null, "fourth_percent": 0, "nitrogen": 0}, "nominal_atomic_percent": {"Hf": 16.83, "O": 67.64, "Sr": 3.24, "Ta": 12.3}, "method": "One cell of this glass, which learned potentials quenched from the melt and DFT then relaxed. One cell's values scatter about the glass's. Springs kept the hot anions from pairing. So fast a quench leaves more disorder than a real glass has, and the composition may really crystallise or unmix. VASP then calculated the cells in r²SCAN+rVV10 at one k-point, without spin. A cell counts as relaxed if no force is over 0.15 eV/Å. A learned potential proposes how the ions follow a strain or a field, and directions in which it slides are pinned. That can leave one cell's modulus a fifth too high. The moduli are Voigt's averages, an upper bound. Neighbours are counted within 1.32 times the cation's usual distance to its three nearest anions, and their means are over the cations. The mean bond length averages each kind of bond's median. The formation energy is from the elements' crystals and molecules, whose runs had their own cutoff and k-meshes, with no correction. The electrons' responses are plain r²SCAN's. The spectrum is of independent electrons on a finer mesh, with the empty bands raised by HSE06's shift. Tauc's line is fitted where α is 30,000 to 200,000 per cm, and no gap is given where it ends well below the cells' lowest transitions. The index is at 633 nm, from ε∞ in a finite field, with that spectrum's dispersion.", "check_against_measurements": {"summary": "Against measurements on dense films and bulk glasses of oxides and oxynitrides, this method's mean error, and its root-mean-square error in a change, were: density 1% low and 5% (45 cases); Young's modulus 18% low and 21% (29 cases); index 1% high and 3% (34 cases); dielectric constant κ 3% low and 37% (76 cases); Tauc gap 13% low and 23% (31 cases, and 1 with no value). Over amorphous materials of all sorts, they were 1% high and 2% for 50 bond lengths, and 1% high and 13% for 53 coordination numbers. No formation energy or thermal conductivity was compared.", "properties": {"density": {"bar": "met", "least_change_taken_as_resolved": "12%"}, "Young's modulus": {"bar": "missed, with an error in a change of 21% (23% among films), against a bar of 11% and 64% for predicting no change", "least_change_taken_as_resolved": "26%"}, "refractive index": {"bar": "missed, with an error in a change of 4.1% among films, against a bar of 3.5% and 19% for predicting no change", "least_change_taken_as_resolved": "7%"}, "dielectric constant κ": {"bar": "missed, with an error in a change of 37% (45% among films), against a bar of 15% and 90% for predicting no change", "least_change_taken_as_resolved": "57%"}, "Tauc gap": {"bar": "missed, with an error in a change of 23%, against a bar of 9% and 39% for predicting no change", "least_change_taken_as_resolved": "26%"}, "mean bond length": {"bar": "missed, with an error in a change of 2.7% among films, against a bar of 2% and 22% for predicting no change", "least_change_taken_as_resolved": "4%"}, "mean coordination number": {"bar": "missed, with an error in a change of 13% (15% among films), against a bar of 10% and 69% for predicting no change", "least_change_taken_as_resolved": "17%"}}}, "atoms_in_the_cell": {"Hf": 16, "O": 65, "Sr": 3, "Ta": 12}, "density_g_per_cm3": 8.309, "youngs_modulus_gpa": 115.717, "mean_coordination": 6.129, "mean_bond_length_angstrom": 2.115, "formation_energy_ev_per_atom": -3.408, "static_dielectric_constant": 16.825, "refractive_index": 2.063, "tauc_gap_ev": 5.122, "bulk_modulus_gpa": 111.809, "shear_modulus_gpa": 43.584, "electronic_dielectric_constant": 4.115, "hse06_gap_between_levels_at_gamma_ev": 5.081, "failures": [], "structure_from_the_learned_potential": {"cubic_cell_side_angstrom": 10.853, "positions_angstrom": {"Hf": [[0.42, 10.283, 5.115], [7.492, 3.957, 6.412], [9.629, 6.728, 7.513], [1.206, 10.193, 1.723], [1.045, 2.685, 3.145], [2.786, 8.199, 4.118], [9.229, 6.044, 0.55], [6.286, 7.46, 10.131], [5.789, 1.337, 7.543], [3.731, 8.052, 0.962], [5.644, 10.117, 2.133], [9.676, 1.275, 8.057], [2.088, 2.42, 6.603], [8.736, 1.535, 4.903], [7.984, 1.405, 0.909], [1.185, 5.925, 2.254]], "O": [[8.895, 8.449, 6.864], [6.591, 2.295, 5.684], [7.424, 5.765, 10.262], [3.831, 9.501, 5.349], [8.998, 2.645, 6.727], [4.937, 7.069, 8.733], [1.376, 3.981, 5.525], [3.209, 10.586, 1.031], [4.92, 0.599, 3.536], [8.904, 10.494, 0.64], [2.588, 2.11, 4.305], [10.066, 10.358, 8.952], [0.852, 8.051, 8.132], [10.144, 6.831, 2.431], [10.744, 4.459, 3.118], [2.167, 4.074, 1.92], [5.589, 10.21, 7.283], [5.368, 5.102, 6.875], [4.803, 1.189, 9.276], [8.656, 3.706, 4.566], [8.344, 7.915, 0.857], [4.344, 8.738, 2.76], [8.772, 2.043, 9.817], [7.598, 10.591, 5.175], [4.341, 6.887, 4.52], [4.317, 2.748, 1.171], [2.834, 6.23, 1.116], [4.064, 1.505, 6.365], [5.122, 6.551, 0.678], [3.025, 3.727, 7.817], [0.79, 1.276, 1.777], [9.528, 4.392, 10.236], [5.457, 9.03, 0.342], [4.517, 4.537, 9.99], [8.26, 5.158, 2.136], [0.618, 2.183, 7.903], [9.775, 7.299, 9.581], [0.388, 5.492, 7.669], [6.12, 0.796, 0.933], [7.579, 8.839, 9.249], [7.073, 3.246, 0.483], [7.685, 0.485, 7.807], [2.891, 6.369, 6.785], [1.893, 8.188, 2.212], [2.366, 6.011, 9.345], [10.684, 1.512, 4.32], [10.18, 6.151, 5.462], [1.837, 6.31, 4.128], [8.262, 5.324, 7.747], [8.171, 1.638, 2.862], [7.127, 5.459, 4.897], [2.666, 8.532, 10.137], [0.227, 8.964, 0.243], [10.39, 9.669, 3.155], [6.342, 8.018, 6.325], [9.825, 0.173, 6.273], [8.334, 7.405, 3.971], [0.428, 6.029, 0.29], [2.306, 1.918, 10.26], [7.386, 9.598, 2.765], [6.741, 3.153, 8.263], [4.973, 4.846, 2.67], [1.85, 0.357, 6.175], [1.225, 8.494, 5.425], [2.07, 10.368, 3.659]], "Sr": [[1.014, 3.869, 9.687], [3.375, 8.903, 7.671], [6.005, 2.844, 3.207]], "Ta": [[1.114, 7.486, 9.824], [4.082, 4.73, 1.14], [9.241, 9.244, 10.121], [5.708, 6.48, 5.613], [3.892, 5.35, 8.406], [3.843, 1.32, 0.031], [3.545, 0.427, 4.813], [9.055, 5.439, 3.799], [7.76, 3.866, 9.755], [7.426, 9.684, 6.758], [1.264, 5.771, 5.973], [8.908, 8.535, 2.658]]}}, "structure_relaxed_by_dft": {"cubic_cell_side_angstrom": 10.815, "positions_angstrom": {"Hf": [[0.415, 10.255, 5.095], [7.466, 3.956, 6.4], [9.647, 6.705, 7.489], [1.194, 10.177, 1.721], [1.043, 2.724, 3.182], [2.785, 8.175, 4.101], [9.179, 6.02, 0.555], [6.271, 7.457, 10.099], [5.778, 1.326, 7.519], [3.7, 8.052, 0.937], [5.623, 10.089, 2.131], [9.651, 1.255, 8.032], [2.088, 2.397, 6.548], [8.691, 1.532, 4.899], [7.951, 1.426, 0.894], [1.179, 5.937, 2.249]], "O": [[8.858, 8.384, 6.823], [6.58, 2.285, 5.657], [7.392, 5.751, 10.221], [3.861, 9.447, 5.326], [8.963, 2.62, 6.712], [4.917, 7.052, 8.701], [1.352, 3.931, 5.42], [3.198, 10.516, 1.031], [4.926, 0.614, 3.518], [8.863, 10.461, 0.65], [2.597, 2.09, 4.294], [10.081, 10.298, 8.917], [0.768, 7.917, 8.068], [10.093, 6.834, 2.393], [10.68, 4.469, 3.076], [2.18, 4.09, 1.953], [5.553, 10.161, 7.283], [5.38, 5.06, 6.874], [4.784, 1.186, 9.248], [8.638, 3.704, 4.577], [8.268, 7.895, 0.839], [4.322, 8.711, 2.736], [8.758, 2.032, 9.784], [7.551, 10.556, 5.182], [4.324, 6.84, 4.441], [4.292, 2.749, 1.184], [2.811, 6.228, 1.088], [4.06, 1.493, 6.348], [5.101, 6.544, 0.673], [3.007, 3.724, 7.744], [0.805, 1.297, 1.815], [9.509, 4.36, 10.255], [5.437, 9.018, 0.331], [4.497, 4.512, 9.957], [8.186, 5.159, 2.147], [0.628, 2.162, 7.86], [9.719, 7.256, 9.569], [0.401, 5.377, 7.625], [6.086, 0.806, 0.922], [7.55, 8.831, 9.168], [7.025, 3.249, 0.469], [7.662, 0.479, 7.809], [2.928, 6.351, 6.742], [1.868, 8.164, 2.201], [2.356, 5.99, 9.299], [10.664, 1.522, 4.345], [10.181, 6.144, 5.44], [1.823, 6.298, 4.122], [8.286, 5.271, 7.751], [8.158, 1.658, 2.847], [7.111, 5.46, 4.885], [2.619, 8.52, 10.069], [0.205, 8.917, 0.26], [10.364, 9.663, 3.149], [6.311, 7.981, 6.293], [9.779, 0.154, 6.256], [8.308, 7.405, 3.966], [0.424, 6.003, 0.284], [2.292, 1.876, 10.239], [7.361, 9.578, 2.769], [6.713, 3.13, 8.234], [4.964, 4.853, 2.689], [1.871, 0.328, 6.157], [1.246, 8.484, 5.433], [2.085, 10.324, 3.646]], "Sr": [[1.022, 3.828, 9.649], [3.259, 8.926, 7.619], [5.988, 2.851, 3.2]], "Ta": [[1.094, 7.419, 9.799], [4.075, 4.734, 1.152], [9.204, 9.213, 10.088], [5.656, 6.448, 5.585], [3.9, 5.332, 8.364], [3.849, 1.303, 0.051], [3.555, 0.41, 4.794], [9.003, 5.443, 3.798], [7.743, 3.865, 9.703], [7.392, 9.631, 6.769], [1.283, 5.711, 5.954], [8.886, 8.525, 2.633]]}}, "run_times": ["melt and quench on the learned potential PET-MAD-S 1.6 (with VASP's single points, to correct its pressure), 6 runs (96 to 99 atoms): 6,117 to 9,545 s each on 4 vCPUs (AMD EPYC).", "r²SCAN+rVV10 relaxation in VASP, 6 runs (96 to 99 atoms): 491 to 3,082 s each on 16 vCPUs (AMD EPYC, Intel Xeon).", "r²SCAN response to a field in VASP, 4 runs (96 to 99 atoms): 938 to 2,669 s each on 16 vCPUs (AMD EPYC, Intel Xeon).", "r²SCAN+rVV10 force constants in VASP, 4 runs (96 to 99 atoms): 592 to 1,212 s each on 16 vCPUs (AMD EPYC, Intel Xeon).", "r²SCAN+rVV10 elastic constants in VASP, 5 runs (96 to 99 atoms): 1,039 to 1,866 s each on 16 vCPUs (AMD EPYC).", "HSE06 levels in VASP, 4 runs (96 to 99 atoms): 264 to 389 s each on 16 vCPUs (AMD EPYC).", "r²SCAN optical spectrum in VASP, 4 runs (96 to 99 atoms): 668 to 1,551 s each on 16 vCPUs (AMD EPYC, Intel Xeon).", "r²SCAN response to a field in VASP (again, by damped steps, as the Born charges had missed their sum rule) (99 atoms): 2,229 s on 16 vCPUs (Intel Xeon).", "r²SCAN+rVV10 elastic constants in VASP, with no result: 2,157 s on 16 vCPUs (AMD EPYC)."]}